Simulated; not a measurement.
{"formula": "Cu2CdSiSe4", "space_group": "Pmn2_1", "property": "point defect", "of": {"defect": "interstitial H"}, "method": {"name": "r²SCAN supercell at one k-point, searched from several starting structures in PBEsol, corrected for its size, and set against HSE06's band edges", "program": "VASP 6.6.1, with our DFT code for the band edges and the permittivity, and pydefect 0.10.1 for the correction", "known_error": "Hydrogen's levels were 0.07 eV from measured ones on average in eight semiconductors; formation energies were 0.5 eV off for Schottky and Frenkel pairs, nearly all in halides, and a like calculation of neutral oxygen vacancies was 0.8 eV off."}, "notes": ["Charges from +1 to −1 were calculated, in a supercell of 48 atoms whose images lie 9.5 Å apart. There, at one mean-value k-point, away from Γ, VASP relaxed twelve defect structures with PBEsol, and then, with r²SCAN, the best at each charge that the defect held. A relaxation stops, often at its first step in the second functional, once it is predicted to gain under 4 meV more in the first or 8 meV in the second, and that gain is counted. One that runs out of steps may have up to 50 meV left. The size correction (after Kumagai and Oba) uses a static permittivity of 10.0 to 11.0 by axis.", "H₂ is taken as no richer than at 1000 K and 1 bar, and all else is at 0 K.", "Only its likeliest places were calculated, so a lower one may have been missed. Only the nearest neighbours are listed, so longer bonds may be left out.", "The remaining notes are on the crystal's structure and ground state.", "r²SCAN puts Cu's and Ag's filled d levels too high, so such a compound's gap is typically 0.6 to 1.1 eV too narrow, and can close."], "values": {"host_band_gap_eV": 1.57, "stable_charges": [1, -1], "transition_levels": [{"charges": "+1/-1", "above_valence_band_eV": 0.78, "below_conduction_band_eV": 0.79}], "formation_energy_with_fermi_level_at_valence_band_top_eV": {"+1": 1.06, "-1": 2.62}, "formation_energy_with_fermi_level_in_mid_gap_eV": 1.83, "growth_for_these_energies": {"favours_the_defect": "most", "chemical_potentials_from_elements_at_0_K_eV": {"H": -0.71}, "in_equilibrium_with": ["H₂ gas at 1000 K and 1 bar"]}}, "structure": {"cell": {"a": 8.016, "b": 6.809, "c": 6.569}, "sites": [["Cu", "4b", 0.2521, 0.1755, 0], ["Cd", "2a", 0, 0.6514, 0.0052], ["Si", "2a", 0, 0.3218, 0.5073], ["Se", "2a", 0, 0.2924, 0.1576], ["Se", "2a", 0, 0.6474, 0.6003], ["Se", "4b", 0.2277, 0.1572, 0.635]], "relaxed_in": "r²SCAN", "starting_structure": "a calculated one from the Materials Project"}, "ground_state": {"method": "r²SCAN", "program": "our DFT code", "energy_above_hull_meV_per_atom": 0, "magnetic_order": "none"}, "notes_on_the_results": {"notes": ["Aligned by the mean electrostatic potential, HSE06's valence-band top lies 0.62 eV below r²SCAN's, and its conduction-band bottom 0.15 eV above r²SCAN's, whose gap is 0.80 eV with the supercell's settings. Unless it is said below, a deep level stays put while those edges move, so its depth changes by that edge's shift.", "The level (+1/−1) takes more than one electron at once (negative U), and there the charge 0 lies 0.71 eV higher by a hydrogen-like estimate.", "At a charge of +1, it has 1 Se at 1.54 Å and 1 Cu at 1.84 Å. At a charge of −1, it has 1 Si at 1.48 Å."]}, "run_times": {"this_property": ["Our DFT code, r²SCAN single point (16 atoms, 36 k-points): 22 s on 4 vCPUs (AMD EPYC).", "Our DFT code, HSE06 single point with band energies (16 atoms, 54 k-points, bands at 1 k-point): 3.5 min on 16 vCPUs (AMD EPYC).", "Our DFT code, r²SCAN single point with band energies (16 atoms, 54 k-points, bands at 4 k-points): 33 s on 4 vCPUs (AMD EPYC).", "Our DFT code, r²SCAN DFPT Γ-point phonons, permittivity and Born charges with their ground state (16 atoms, 120 k-points, further k-points of its own for the field's response): 5.0 min on 16 vCPUs (AMD EPYC).", "pydefect, finite-size charge corrections, 12 runs: 2 to 3 s each on 4 vCPUs (AMD EPYC), summing to 25 s.", "Its runs, timed or not, include those on the perfect crystal, and any on an element, but not those behind its hull of competing phases."]}}